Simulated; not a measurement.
{"formula": "BaYBS4", "space_group": "P2_1/m", "property": "band gap under pressure", "method": {"name": "r²SCAN, from cells of slightly less and more volume with the shape and atoms relaxed, at 0 K", "program": "dft", "known_error": "In our tests of r²SCAN on nine mostly stiff crystals without moments, the gap's dE/d ln V was on average 1.0 eV from the measured one and its dE/dP 7 meV per GPa, though a soft crystal's error per GPa can be many times that."}, "notes": ["The remaining notes are on the crystal's structure and ground state.", "The gap in r²SCAN is typically 20 to 30% too narrow, by our tests."], "caution": "Some of these results are doubtful; see the notes after them.", "structure": {"cell": {"a": 6.126, "b": 6.415, "c": 8.344, "beta": 108.53}, "sites": [["Ba", "2e", 0.2181, 0.25, 0.4262], ["Y", "2e", 0.2715, 0.25, 0.9491], ["B", "2e", 0.7096, 0.25, 0.8168], ["S", "2e", 0.8937, 0.25, 0.0534], ["S", "2e", 0.8946, 0.25, 0.6628], ["S", "4f", 0.4916, 0.5098, 0.2249]], "relaxed_in": "r²SCAN", "starting_structure": "a calculated one from the Alexandria database"}, "values": {"gap_slope_with_pressure_meV_per_GPa": 1.4, "gap_slope_with_log_volume_eV": -0.07, "least_direct_gap_slope_with_log_volume_eV": -0.64, "hydrostatic_bulk_modulus_GPa": 49.1}, "ground_state": {"method": "r²SCAN", "program": "dft", "energy_above_hull_meV_per_atom": 35, "band_gap_eV": 2.23, "magnetic_order": "none"}, "notes_on_the_results": {"notes": ["With 2% less and more volume (steps of 0.02 in ln V), and the shape and atoms relaxed, the pressure changes by +1.02 and −0.94 GPa, which is a bulk modulus of 49.1 GPa. Each 1% of volume changes a by 0.45%, b by 0.31% and c by 0.15%, and the angles too.", "The r²SCAN gap changes by 0 meV when squeezed and by −2 meV when stretched, so dE/d ln V is −0.07 eV and dE/dP is 1.4 meV per GPa. The two sides differ, so that slope is rough.", "The least direct gap changes by +12 meV when squeezed and by −14 meV when stretched, so its dE/d ln V is −0.64 eV and its dE/dP is 13.0 meV per GPa.", "In this method a strain lowers the structure's energy, so it is mechanically unstable, and these results are for it with its symmetry kept.", "A slope of under 1 eV in the volume is within the method's error, so even its sign is unsure."]}, "run_times": {"this_property": ["r²SCAN relaxation in a fixed cell, 9 runs (14 atoms, 120 k-points): from 12 s (3 steps) to 22 s (5 steps) on 16 vCPUs (AMD EPYC), summing to 2.3 min.", "r²SCAN single point with band energies, 3 runs (14 atoms, 30 k-points): from 6 s (bands at 62 k-points) to 8 s (bands at 52 k-points) on 16 vCPUs (AMD EPYC), summing to 21 s.", "Together these used 42 vCPU-minutes."]}}